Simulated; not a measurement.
{"title": "On chlorinated monoclinic HfO₂(-111), with 9.2 Cl per nm², one Hf atom takes 1 en", "sort": "ligand addition", "process": "A model of a step in thermal atomic layer etching. Materials and reagents are varied systematically, so this pair needn't be a known or workable etch.", "surface": "chlorinated monoclinic HfO₂(-111), with 9.2 Cl per nm². The reacting atom is one of the top Hf atoms, chosen for its bonds to Cl. As prepared it has 4 O and 3 Cl as neighbours, of which no Cl is terminal. But the starting surface here is a rebuilt form that a search found, 0.76 eV below the prepared one in r²SCAN+rVV10, in which the Hf atom has already come out onto the surface, 3.2 Å from its site, and has 5 Cl and 1 O as neighbours. Some O and Cl have also changed sites.", "notation": "Each energy is that of its equation's right side less the left, so it's negative where energy is released. What isn't in square brackets is a gas. en is ethylenediamine.", "series": [{"series": "On chlorides, heavier halides and chlorinated surfaces, a metal atom takes 1 en", "what_changes": "the surface", "here": "chlorinated monoclinic HfO₂(-111), with 9.2 Cl per nm²"}, {"series": "On chlorinated monoclinic HfO₂(-111), with 9.2 Cl per nm², one Hf atom takes 1 of a neutral base", "what_changes": "the ligand", "here": "en"}], "method": {"slab": "The slab was cut from the bulk crystal, with 3 trilayers, of which the lowest is held. Some of the top layer's O were each exchanged for two Cl, at places that were sought with the learned potential PET-MAD and ranked in r²SCAN+rVV10. Its back has the same ending, which is held too. For this record DFT relaxed all but the 42 held atoms of the slab's 120 (Hf₃₆O₆₀Cl₂₄), in a periodic cell of 11.87 by 12.09 Å at 114° (1.31 nm²) that is 30 Å high.", "dft": "Plane-wave PAW DFT in our DFT code, with a cutoff of 570 eV (around which the plane waves fade out), the Γ point alone, Gaussian smearing of 0.02 eV and a dipole correction. Each gas is one molecule in a box, at the same cutoff. Structures were converged on r²SCAN+rVV10's own forces, to 0.03 eV/Å unless a doubt says otherwise, by our optimiser, in which a learned potential only chooses the next point. Each energy is then a single point with a search for lower electronic states, magnetic ones included. The values in HSE06-D3(BJ), rev-vdW-DF2, RPBE and ωB97M-V are such single points on r²SCAN+rVV10's structures, and not those methods' own minima or saddles. RPBE has no dispersion term, so can put a state that dispersion binds, as it does a large adsorbed molecule, far too high.", "search": "Each changed surface was searched with the potential PET-MAD-S 1.6, learned from r²SCAN without spin, with D3(BJ) added, in 288 to 528 relaxations from random starts, short hot dynamics, ligands placed anew and hops of anions. Only forms in which every ligand is whole and bonded to the reacting atom, and no other metal atom has moved by over 1.6 Å, were counted. Those counts include a deeper search, from new starts and with more moves of anions, for the starting surface, the surface with 1 en on its Hf atom and the surface without its Hf atom and 4 Cl. The prepared surface stays the start unless DFT puts another form over 0.1 eV lower. The vacancy was also searched without the limit on moves, which gained 0.1 eV at most. More starts were then made from these states' forms and their relatives' (with other ligands, or more or fewer, on this slab or a like one), and most were first relaxed and ranked with a second learned potential. Such a start led DFT to the given form of [the starting surface] and [the surface with 1 en on its Hf atom]. This record's counts and times leave out that ranking, and the starts that weren't kept. Molecules' shapes and spins were searched with the learned potential OrbMol-v2. DFT relaxed the lowest one or few of each, and its own lowest is given. A lower form may exist."}, "known_errors": ["This sort of step hasn't been checked against measurements on surfaces.", "A search with twice the effort and another seed led DFT to a form of one of the changed surfaces over 0.1 eV lower in 11 of 46 repeated cases (by up to 1.33 eV). Those repeats were made without any deeper search. On halides, slabs with 1.5 to 2.1 times the atoms changed 12 cases' energies by 0.076 eV on average (2.1% of their mean size), and by at most 0.22. VASP, on the same structures and where it found the same total moments, changed 26 cases' energies by 0.035 eV on average (1.3% of their mean size), and by at most 0.18. A finer k-mesh changed 24 cases' energies by 0.007 eV on average (0.2% of their mean size), and by at most 0.08.", "With two or more ligands on the atom, one search alone can miss a far lower form. ", "Molecules and crystals passed our check of the changes between like cases, against measured or tabulated enthalpies, which include the vibrations that these energies lack. r²SCAN+rVV10's mean errors, with their shares of the enthalpies' mean size, were 0.17 eV (5%) for 19 sublimations of halides, 0.10 eV (9%) for 13 gaseous dimers and adducts, 0.31 eV (33%) for 9 gas reactions that each exchange two to four F for Cl (half of it from InF₃ alone) and 0.33 eV (35%) for 4 reactions that form gaseous acetylacetonates. In the first two groups its values mostly lie above the enthalpies. On r²SCAN+rVV10's structures the four shares were 4, 8, 50 and 52% in HSE06-D3(BJ); 11, 10, 39 and 46% in rev-vdW-DF2; 43, 42, 41 and 53% in RPBE; 4, 5, 35 and 24% in ωB97M-V.", "Energies are electronic ones, extrapolated to no smearing, with no zero-point, thermal or entropy terms and no spin–orbit coupling. They hold for this slab and coverage, and the slab's size wasn't varied for this case.", "These are differences between minima. No barrier was calculated, nor any decomposition of the ligands, and each gas is the one written molecule, though some would condense or form larger ones."], "doubts": ["Its Cl are crowded, as close as about 3 Å, so taking one off also releases strain."], "values": [{"quantity": "energy to take up the last ligand", "definition": "[the starting surface] + en → [the surface with 1 en on its Hf atom]", "eV": {"r²SCAN+rVV10": -1.79, "HSE06-D3(BJ)": -1.7, "rev-vdW-DF2": -1.54, "RPBE": -0.03, "ωB97M-V": -1.97}, "agreement": "The 4 methods with dispersion agree on the sign, and span 0.43 eV, or 24% of r²SCAN+rVV10's value."}, {"quantity": "energy for the atom to leave with its ligands", "definition": "[the surface with 1 en on its Hf atom] → [the surface without its Hf atom and 4 Cl] + HfCl₄(en)", "eV": {"r²SCAN+rVV10": 1.94, "HSE06-D3(BJ)": 2.17, "rev-vdW-DF2": 1.49, "ωB97M-V": 2.29}}, {"quantity": "energy for the atom to leave as its plain halide", "definition": "[the starting surface] → [the surface without its Hf atom and 4 Cl] + HfCl₄", "eV": {"r²SCAN+rVV10": 2.27, "HSE06-D3(BJ)": 2.53, "rev-vdW-DF2": 1.85, "RPBE": 0.02, "ωB97M-V": 2.51}, "agreement": "The 4 methods with dispersion agree on the sign, and span 0.68 eV, or 30% of r²SCAN+rVV10's value."}, {"quantity": "energy of the whole removal from this site", "definition": "[the starting surface] + en → [the surface without its Hf atom and 4 Cl] + HfCl₄(en)", "eV": {"r²SCAN+rVV10": 0.15, "HSE06-D3(BJ)": 0.48, "rev-vdW-DF2": -0.05, "RPBE": -1.19, "ωB97M-V": 0.32}, "agreement": "The 4 methods with dispersion disagree on the sign, and span 0.53 eV, at least twice the size of r²SCAN+rVV10's value. RPBE, without dispersion, has the opposite sign to r²SCAN+rVV10."}], "notes": ["With 1 en, 1 of the surface's own Cl has gone to a new site, and that state's energy includes this, on which the methods can differ much.", "Around the vacancy, 1 of the surface's own O has changed site. That state's energy includes this, on which the methods can differ much."], "states": {"about": "All of these are r²SCAN+rVV10's, unless a key names another method. An atom's number is its place in the cell, and a bonded neighbour is any atom within about 1.3 times the sum of the covalent radii. A slab's gap and edges are those of the whole thin slab at its k-points, surface states and underside included, so they aren't the material's own. Where a molecule has no bound empty level, its LUMO is a state of its box. The dipole is the whole cell's, and is positive where its positive end is on top. Numbers differ from state to state. Positions are those of the reacting atom, its ligands and their bonded neighbours, or of the atoms around a vacancy, with the vacuum along +z.", "each": [{"state": "the starting surface", "formula": "Hf₃₆O₆₀Cl₂₄", "other_starts_relaxed_by_dft_lie_higher_by_eV": [0.72, 0.72, 0.75, 0.76], "bonded_neighbours_Å": {"Hf107": "O104 2.06, Cl109 2.29, Cl110 2.34, Cl120 2.50, Cl114 2.52, Cl116 2.86"}, "bonds_that_tie_it_to_the_surface_Å": {"Hf107": [2.06, 2.5, 2.52, 2.86]}, "bader_charges_e": {"Hf107": 2.5}, "gap_eV": {"r²SCAN+rVV10": 3.55, "HSE06-D3(BJ)": 4.51}, "band_edges_from_the_vacuum_eV": {"r²SCAN+rVV10": {"highest_filled": -7.9, "lowest_empty": -4.36}, "HSE06-D3(BJ)": {"highest_filled": -8.5, "lowest_empty": -4.0}}, "dipole_e_Å": -0.1, "positions_Å": "O104 6.71 9.08 15.71; Hf107 6.29 8.54 17.65; Cl109 7.94 8.76 19.23; Cl110 4.61 7.65 19.00; Cl114 7.03 6.25 16.92; Cl116 3.93 8.69 16.04; Cl120 5.54 10.93 17.63"}, {"state": "the surface with 1 en on its Hf atom", "formula": "Hf₃₆C₂H₈N₂O₆₀Cl₂₄", "other_starts_relaxed_by_dft_lie_higher_by_eV": [0.16, 0.19, 0.19, 1.69, 1.85, 1.85], "bonded_neighbours_Å": {"Hf107": "O104 2.02, N124 2.32, N121 2.43, Cl111 2.43, Cl119 2.51, Cl114 2.75, Cl115 2.82, Cl120 2.82"}, "bonds_that_tie_it_to_the_surface_Å": {"Hf107": [2.02, 2.51, 2.75, 2.82, 2.82]}, "ligands'_bonds_to_metal_atoms_Å": ["en: N121–Hf107 2.43, N124–Hf107 2.32"], "rise_from_its_starting_place_Å": 0.15, "bader_charges_e": {"Hf107": 2.55, "N121": -1.12, "sum over the ligands": 0.22}, "gap_eV": {"r²SCAN+rVV10": 3.64, "HSE06-D3(BJ)": 4.62}, "band_edges_from_the_vacuum_eV": {"r²SCAN+rVV10": {"highest_filled": -6.35, "lowest_empty": -2.72}, "HSE06-D3(BJ)": {"highest_filled": -6.95, "lowest_empty": -2.32}}, "dipole_e_Å": 1.08, "positions_Å": "O104 6.96 8.96 15.85; Hf107 7.40 8.66 17.80; Cl111 7.84 9.90 19.84; Cl114 6.89 6.15 16.82; Cl115 9.11 10.72 16.90; Cl119 9.69 7.65 17.56; Cl120 5.77 10.96 17.53; N121 7.61 6.94 19.50; C122 6.35 6.42 20.05; C123 5.34 7.55 20.04; N124 5.32 8.12 18.68; H125 8.18 6.19 19.12; H126 8.16 7.41 20.22; H127 6.47 6.02 21.06; H128 6.02 5.61 19.40; H129 4.35 7.18 20.33; H130 5.63 8.34 20.73; H131 4.76 8.97 18.65; H132 4.87 7.47 18.04"}, {"state": "en", "formula": "C₂H₈N₂", "other_starts_relaxed_by_dft_lie_higher_by_eV": [0.15], "bader_charges_e": {"N4": -1.04}}, {"state": "the surface without its Hf atom and 4 Cl", "formula": "Hf₃₅O₆₀Cl₂₀", "other_starts_relaxed_by_dft_lie_higher_by_eV": [0.0, 0.34, 0.34, 0.5], "bonded_neighbours_Å": {"Cl115": "Hf94 2.48, Hf101 2.60", "O104": "Hf88 1.93, Hf101 1.98", "Hf101": "O104 1.98, O98 1.98, O77 2.00, O93 2.15, O87 2.29, Cl115 2.60", "Hf94": "O99 2.06, O85 2.11, O82 2.12, O93 2.16, O73 2.22, Cl115 2.48, Cl111 2.68", "Cl108": "Hf59 2.53, Hf89 2.55", "Cl109": "Hf95 2.54, Hf100 2.62", "Hf89": "O105 2.04, O80 2.05, O85 2.20, O83 2.25, O71 2.34, Cl114 2.38, Cl108 2.55", "Hf88": "O104 1.93, O84 2.08, O92 2.14, O79 2.20, O72 2.24, O87 2.26, Cl113 2.69"}, "gap_eV": {"r²SCAN+rVV10": 3.48, "HSE06-D3(BJ)": 4.45}, "dipole_e_Å": 0.34, "positions_Å": "Hf88 2.24 9.04 14.48; Hf89 7.80 5.41 14.71; Hf94 8.46 9.37 14.71; Hf101 5.12 10.62 14.81; O104 3.85 9.27 15.52; Cl108 5.81 6.82 13.96; Cl109 3.71 5.14 16.27; Cl115 6.57 9.03 16.29"}, {"state": "HfCl₄(en)", "formula": "HfC₂H₈N₂Cl₄", "bonded_neighbours_Å": {"Hf1": "Cl5 2.35, Cl4 2.35, Cl3 2.42, Cl2 2.42, N9 2.37, N6 2.37"}, "bader_charges_e": {"Hf1": 2.49, "Cl2": -0.69, "Cl3": -0.69, "Cl4": -0.65, "Cl5": -0.65, "N6": -1.12, "N9": -1.12}, "homo_lumo_gap_eV": {"r²SCAN+rVV10": 5.4, "HSE06-D3(BJ)": 6.32}, "positions_Å": "Hf1 8.59 7.68 8.65; Cl2 10.57 8.63 9.68; Cl3 6.43 7.68 7.56; Cl4 7.97 6.33 10.48; Cl5 9.71 6.40 7.03; N6 7.58 9.52 9.74; C7 7.39 10.69 8.85; C8 8.62 10.85 7.98; N9 8.89 9.58 7.28; H10 6.69 9.22 10.12; H11 8.19 9.77 10.52; H12 7.19 11.60 9.41; H13 6.52 10.47 8.22; H14 9.49 11.06 8.60; H15 8.49 11.68 7.29; H16 8.26 9.47 6.49; H17 9.84 9.56 6.92"}, {"state": "HfCl₄", "formula": "HfCl₄", "bonded_neighbours_Å": {"Hf1": "Cl5 2.30, Cl4 2.30, Cl2 2.30, Cl3 2.30"}, "bader_charges_e": {"Hf1": 2.39, "Cl5": -0.6}}]}, "run_times": ["r²SCAN+rVV10 relaxation in our DFT code, with the learned potential PET-MAD choosing the steps, 24 runs (115 to 132 atoms): 49 to 568 s each on 16 vCPUs (AMD EPYC, AMD EPYC 9755, Intel Xeon).", "r²SCAN+rVV10 single point in our DFT code, with a search for lower electronic states, 24 runs (115 to 132 atoms): 109 to 499 s each on 16 vCPUs (AMD EPYC, AMD EPYC 9755, Intel Xeon).", "search for low forms with the learned potential PET-MAD and D3(BJ), 4 runs (115 to 132 atoms): 1,727 to 4,063 s each on 16 vCPUs (AMD EPYC, Intel Xeon).", "search for low forms with the learned potential PET-MAD and D3(BJ), 3 runs (115 to 120 atoms): 1,703 to 2,134 s each on 32 vCPUs (AMD EPYC, Intel Xeon).", "rev-vdW-DF2 single point in our DFT code, with a search for lower electronic states, 4 runs (115 to 132 atoms): 59 to 246 s each on 16 vCPUs (AMD EPYC, AMD EPYC 9755).", "RPBE single point in our DFT code, with a search for lower electronic states, 4 runs (115 to 132 atoms): 42 to 159 s each on 16 vCPUs (AMD EPYC, AMD EPYC 9755).", "HSE06-D3(BJ) single point in our DFT code, with a search for lower electronic states, 2 runs (120 to 132 atoms): 22 to 27 s each on one H100.", "ωB97M-V single point in our DFT code, with a search for lower electronic states, 2 runs (120 to 132 atoms): 77 to 79 s each on one H100.", "search for a molecule's low forms with the learned potential OrbMol-v2, 3 runs (5 to 17 atoms): 9 to 41 s each on 8 vCPUs (AMD EPYC, Intel Xeon).", "r²SCAN+rVV10 relaxation of a molecule in our DFT code, with the learned potential OrbMol-v2 choosing the steps, 4 runs (5 to 17 atoms): 17 to 41 s each on 16 vCPUs (AMD EPYC, Intel Xeon).", "r²SCAN+rVV10 single point of a molecule in our DFT code, with a search for lower electronic states, 3 runs (5 to 12 atoms): 40 to 43 s each on 8 vCPUs (AMD EPYC).", "rev-vdW-DF2 single point of a molecule in our DFT code, with a search for lower electronic states, 2 runs (5 to 12 atoms): 23 to 26 s each on 8 vCPUs (AMD EPYC).", "RPBE single point of a molecule in our DFT code, with a search for lower electronic states, 2 runs (5 to 12 atoms): 12 to 15 s each on 8 vCPUs (AMD EPYC).", "HSE06-D3(BJ) single point of a molecule in our DFT code, with a search for lower electronic states (12 atoms): 32 s on 8 vCPUs (AMD EPYC).", "ωB97M-V single point of a molecule in our DFT code, with a search for lower electronic states (12 atoms): 86 s on 8 vCPUs (AMD EPYC).", "HSE06-D3(BJ) single point in our DFT code, with a search for lower electronic states (115 atoms): 23 s on one H200.", "ωB97M-V single point in our DFT code, with a search for lower electronic states (115 atoms): 60 s on one H200.", "r²SCAN+rVV10 single point of a molecule in our DFT code, with a search for lower electronic states (17 atoms): 126 s on 16 vCPUs (Intel Xeon).", "rev-vdW-DF2 single point of a molecule in our DFT code, with a search for lower electronic states (17 atoms): 62 s on 16 vCPUs (Intel Xeon).", "RPBE single point of a molecule in our DFT code, with a search for lower electronic states (17 atoms): 47 s on 16 vCPUs (Intel Xeon).", "HSE06-D3(BJ) single point of a molecule in our DFT code, with a search for lower electronic states (17 atoms): 95 s on 16 vCPUs (AMD EPYC).", "ωB97M-V single point of a molecule in our DFT code, with a search for lower electronic states (17 atoms): 195 s on 16 vCPUs (AMD EPYC).", "HSE06-D3(BJ) single point of a molecule in our DFT code, with a search for lower electronic states (5 atoms): 12 s on one H100.", "ωB97M-V single point of a molecule in our DFT code, with a search for lower electronic states (5 atoms): 16 s on one H200.", "HSE06-D3(BJ) single point in our DFT code, with a search for lower electronic states (115 atoms): 547 s on 16 vCPUs (AMD EPYC).", "ωB97M-V single point in our DFT code, with a search for lower electronic states (115 atoms): 2,744 s on 16 vCPUs (AMD EPYC)."]}